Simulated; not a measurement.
{"guest": "H", "face": "Rh(211)", "about": "H on the face and between the atoms under it. That bears on whether it gathers at the face of a growing film of Rh, or is buried in it. The face was cut from the crystal with a = 3.81 Å. It has (111) terraces three atoms wide, between (100) steps. In r²SCAN+rVV10 a thinner clean slab has a lower magnetic state, which isn't used.", "coverage": "11 H atoms in the cell, or 15.5 on each nm². One goes under the face while the others stay on their sites.", "method": "Plane-wave PAW DFT in VASP 6.6.1, with its usual datasets at 450 eV. rev-vdW-DF2 made the structures, from the proposals of the learned potential PET-MAD. RPBE, BEEF-vdW and r²SCAN+rVV10 are single points on those, with all lengths scaled to each one's own lattice. The face is an ideal one, in a small cell with no other defect, and energies are electronic unless they say otherwise. The slab is Rh56, 10.0 Å thick with its lowest 16 atoms held, in a cell of 0.71 nm² by 23.6 Å. Its k-mesh is 3×3 for structures and 4×4 shifted for energies, which are extrapolated from a Gaussian smearing of 0.2 eV, and have a dipole correction. The slab's runs have no spin, and each state was tested for a magnet from one start in rev-vdW-DF2. Against rev-vdW-DF2's, lengths are +1.2% in RPBE, +1.2% in BEEF-vdW, -0.3% in r²SCAN+rVV10. A depth is measured from the surface that a ball of radius 4 Å traces as it rolls over the film's nuclei. An atom is on the face where that is negative, shallow down to 2.15 Å, and deep from there to 4.3 Å.", "search": "PET-MAD relaxed 64 layers on the lone atom's sites, and DFT 3 of them. The layer is the lowest whose atoms all stay apart and on the face. The atom that goes under is PET-MAD's most weakly bound, among those whose removal moves no other by over 0.9 Å, if there are any. PET-MAD relaxed 480 starts of that atom, on the face and under it, and found 39 minima that leave the other atoms on their sites. DFT relaxed the lowest few of each zone. A zone's state is the lowest that ended there. Any structure in which whole planes of the film had slid was set aside, even if lower, since these values are for the unfaulted film. PET-MAD then tried 96 bands between near minima, and 48 pushes of the atom. A top is the highest saddle that DFT converged on the lowest route that was found between two states, and was followed down on both sides. A route may begin at any site on the face whose depth is less than −0.8 Å, since moves along the face are taken to be easier. A lower state or route may exist, and a hop this near the face needn't have the bulk's barrier.", "known_errors": ["Our check against measurements, mostly quoted ones, had only lone atoms in pure metals, with no halogen and only two on a lattice site. It added the interstitials' zero-point energies. For the deepest H's energy against the enthalpy of solution in the bulk, in 14 cases (H), rev-vdW-DF2 was off by a mean 0.11 eV (24% of their mean size), and by 21% in the changes between them, which met our mark. The first figure is 42% in RPBE, 52% in BEEF-vdW and 23% in r²SCAN+rVV10. For the face's state against the deepest, beside the enthalpy of segregation, in 15 cases (C, S, Si and H), rev-vdW-DF2 was off by a mean 0.29 eV (23% of their mean size), and by 56% in the changes between them, which missed our mark. The first figure is 25% in RPBE, 25% in BEEF-vdW and 30% in r²SCAN+rVV10. Those on a lattice site were off by 0.70 eV (50%) and 0.75 eV (79%), against measurements that we had marked beforehand as weak.", "For the barriers against measured ones, most of which are of diffusion in the bulk and were set beside the inner hop's, in 15 cases (C, H, N and O), rev-vdW-DF2 was off by a mean 0.24 eV (18% of their mean size), and by 34% in the changes between them, which missed our mark. The first figure is 17% in RPBE, 19% in BEEF-vdW and 19% in r²SCAN+rVV10.", "In random samples, the differences between a case's states and tops moved by a mean 0.01 eV (1% of their mean size) and at most 0.10 eV, in 174 cases, with two more k-points each way in rev-vdW-DF2. Lone atoms' formation energies then moved by a mean 0.01 eV (1% of their mean size) and at most 0.14 eV, in 171 cases. The Bader charges' grid wasn't tested.", "Our DFT code, a second code with its own datasets, differed on the energies between states and tops by a mean 0.02 eV (1% of their mean size) and at most 0.14 eV, in 122 cases, and in r²SCAN+rVV10 by a mean 0.02 eV (1% of their mean size) and at most 0.15 eV, in 122 cases. It didn't repeat the formation energies.", "On lattice sites, a larger slab moved those differences in rev-vdW-DF2 by a mean 0.11 eV (13% of their mean size) and at most 0.53 eV, in 18 cases, and the formation energies by a mean 0.09 eV (5% of their mean size) and at most 0.59 eV, in 20 cases.", "Between the atoms, a larger slab moved those differences in rev-vdW-DF2 by a mean 0.08 eV (4% of their mean size) and at most 0.37 eV, in 9 cases, and the formation energies by a mean 0.05 eV (4% of their mean size) and at most 0.20 eV, in 9 cases.", "With three times the starts, on the same potential, 1 of 119 states and 1 of 15 tops were new or over 0.05 eV lower."], "states": {"on the face": {"mean_formation_energy_eV": {"from": "½ H2, in the gas", "rev-vdW-DF2": -0.48, "RPBE": -0.33, "BEEF-vdW": -0.26, "r²SCAN+rVV10": -0.57, "range": "0.31 eV, 76% of their mean size", "signs": "agree"}, "in_rev-vdW-DF2": {"depth_Å": -0.86, "height_over_the_clean_face's_outermost_atoms_Å": -0.23, "nearest_neighbours_Å": {"Rh": [1.82, 1.84, 1.84]}, "nearest_other_guest_Å": 2.46, "bader_charge_e": -0.09, "largest_move_of_a_film_atom_Å": 0.1, "strain_energy_of_the_film_without_its_guests_on_the_structures_mesh_eV": 0.24, "wavenumbers_cm-1": "737 808 1147", "it_and_its_neighbours_Å": "H 0.00 0.00 -0.23; Rh 1.38 -1.12 -0.63; Rh -1.20 -0.76 -1.40; Rh 0.51 1.33 -1.40; H 4.22 1.78 0.54; H -3.30 -0.76 1.06; H 3.62 -2.95 0.98; H 0.83 -2.42 0.54; H 0.09 3.39 1.06; H -1.73 -2.10 -0.23; H 1.71 2.12 -0.23; H -0.90 -4.49 0.54; H -1.62 1.32 1.07; H 2.54 -0.33 0.54"}}, "shallow": {"energy_over_that_on_the_face_eV": {"rev-vdW-DF2": 0.58, "RPBE": 0.5, "BEEF-vdW": 0.51, "r²SCAN+rVV10": 0.61, "range": "0.11 eV, 20% of their mean size", "signs": "agree"}, "in_rev-vdW-DF2": {"depth_Å": 1.06, "height_over_the_clean_face's_outermost_atoms_Å": -2.08, "nearest_neighbours_Å": {"Rh": [1.87, 1.88, 1.88, 2.0, 2.0, 2.03]}, "nearest_other_guest_Å": 3.33, "bader_charge_e": -0.06, "largest_move_of_a_film_atom_Å": 0.12, "strain_energy_of_the_film_without_its_guests_on_the_structures_mesh_eV": 0.34, "wavenumbers_cm-1": "608 646 718", "it_and_its_neighbours_Å": "H 0.00 0.00 -2.08; Rh 0.89 -0.73 -0.60; Rh 0.01 1.75 -1.38; Rh -1.71 -0.36 -1.38; Rh 1.75 0.33 -2.99; Rh 0.02 -1.78 -2.99; Rh -0.84 0.69 -3.79; H 0.32 -2.02 0.56; H -0.40 3.79 1.07; H -2.02 1.65 1.01; H 3.71 2.19 0.54; H -3.80 -0.36 1.07; H 1.21 2.50 -0.20; H -2.21 -1.69 -0.20; H 2.04 0.09 0.56; H 3.12 -2.55 1.00; H -1.40 -4.08 0.54"}}, "deep": {"energy_over_that_on_the_face_eV": {"rev-vdW-DF2": 0.65, "RPBE": 0.58, "BEEF-vdW": 0.58, "r²SCAN+rVV10": 0.68, "range": "0.10 eV, 16% of their mean size", "signs": "agree"}, "in_rev-vdW-DF2": {"depth_Å": 3.14, "height_over_the_clean_face's_outermost_atoms_Å": -3.73, "nearest_neighbours_Å": {"Rh": [1.92, 1.93, 1.93, 1.95, 1.96, 1.96]}, "nearest_other_guest_Å": 4.54, "bader_charge_e": -0.06, "largest_move_of_a_film_atom_Å": 0.11, "strain_energy_of_the_film_without_its_guests_on_the_structures_mesh_eV": 0.32, "wavenumbers_cm-1": "588 597 619", "it_and_its_neighbours_Å": "H 0.00 0.00 -3.73; Rh 0.89 -0.72 -2.19; Rh -1.73 -0.36 -2.96; Rh 0.00 1.77 -2.96; Rh -0.86 0.70 -5.34; Rh 0.00 -1.77 -4.57; Rh 1.74 0.35 -4.57; H 0.30 1.50 0.55; H 1.28 -1.04 1.08; H -0.33 -3.21 1.02; H -3.10 -2.68 0.54; H -3.83 3.13 1.08; H 2.88 -2.35 -0.22; H -2.23 1.82 -0.21; H 2.00 3.58 0.54; H 3.08 0.97 1.03; H -1.40 -0.59 0.55"}}}, "barriers": {"rates": "By transition-state theory for one atom, at kT/h over the highest in free energy of the top and the two states, with no tunnelling or count of equivalent paths. Only that atom vibrates, harmonically and as in rev-vdW-DF2, with modes under 50 cm⁻¹ raised to that. At a top it has the two modes across its own motion.", "°C": [200, 300, 400], "from the face to the shallow state": {"route": "PET-MAD's route has 1 saddle. DFT tried the tops of 3 routes.", "inward": {"barrier_eV": {"rev-vdW-DF2": 0.73, "RPBE": 0.63, "BEEF-vdW": 0.64, "r²SCAN+rVV10": 0.74, "range": "0.11 eV, 16% of their mean size"}, "rev-vdW-DF2_zero_point_change_to_the_top_eV": 0.03, "rev-vdW-DF2_prefactor_at_300_°C_per_s": "8.6e+12", "log10_rate_constant_per_s": {"rev-vdW-DF2": [4.8, 6.3, 7.3], "RPBE": [5.9, 7.1, 8.0], "BEEF-vdW": [5.8, 7.1, 8.0], "r²SCAN+rVV10": [4.7, 6.2, 7.2], "range": [1.2, 0.9, 0.8]}}, "outward": {"barrier_eV": {"rev-vdW-DF2": 0.14, "RPBE": 0.13, "BEEF-vdW": 0.13, "r²SCAN+rVV10": 0.13, "range": "0.01 eV, 8% of their mean size"}, "rev-vdW-DF2_zero_point_change_to_the_top_eV": 0.07, "rev-vdW-DF2_prefactor_at_300_°C_per_s": "6.5e+12", "log10_rate_constant_per_s": {"rev-vdW-DF2": [10.5, 10.9, 11.2], "RPBE": [10.7, 11.0, 11.3], "BEEF-vdW": [10.6, 11.0, 11.3], "r²SCAN+rVV10": [10.6, 11.0, 11.3], "range": [0.2, 0.1, 0.1]}}, "top_in_rev-vdW-DF2": {"depth_Å": 0.27, "height_over_the_clean_face's_outermost_atoms_Å": -1.33, "nearest_neighbours_Å": {"Rh": [1.68, 1.69, 1.69]}, "nearest_other_guest_Å": 2.95, "bader_charge_e": -0.12, "largest_move_of_a_film_atom_Å": 0.2, "strain_energy_of_the_film_without_its_guests_on_the_structures_mesh_eV": 0.51, "wavenumbers_cm-1": "1534 1629", "it_and_its_neighbours_Å": "H 0.00 0.00 -1.33; Rh 1.16 -0.95 -0.57; Rh -1.60 -0.54 -1.42; Rh 0.21 1.67 -1.42; H 3.89 2.04 0.54; H -3.58 -0.51 1.08; H 3.34 -2.73 0.99; H 0.50 -2.20 0.57; H -0.22 3.61 1.08; H -2.02 -1.86 -0.20; H 1.41 2.35 -0.20; H -1.22 -4.22 0.54; H -1.84 1.50 1.02; H 2.26 -0.05 0.57"}, "minima_on_its_two_sides_in_rev-vdW-DF2": {"outer": {"is": "on the face", "depth_Å": -0.86, "eV_against_the_top_on_the_structures_mesh": -0.73}, "inner": {"is": "shallow", "depth_Å": 1.02, "eV_against_the_top_on_the_structures_mesh": -0.15}}}, "from the shallow state to the deep state": {"route": "PET-MAD's route has 4 saddles, of which DFT tried the highest 4. DFT tried the tops of 3 routes.", "inward": {"barrier_eV": {"rev-vdW-DF2": 0.44, "RPBE": 0.41, "BEEF-vdW": 0.41, "r²SCAN+rVV10": 0.44, "range": "0.03 eV, 7% of their mean size"}, "rev-vdW-DF2_zero_point_change_to_the_top_eV": 0.07, "rev-vdW-DF2_prefactor_at_300_°C_per_s": "6.5e+12", "log10_rate_constant_per_s": {"rev-vdW-DF2": [7.4, 8.3, 9.0], "RPBE": [7.6, 8.5, 9.2], "BEEF-vdW": [7.6, 8.5, 9.2], "r²SCAN+rVV10": [7.3, 8.3, 9.0], "range": [0.3, 0.2, 0.2]}}, "outward": {"barrier_eV": {"rev-vdW-DF2": 0.37, "RPBE": 0.34, "BEEF-vdW": 0.34, "r²SCAN+rVV10": 0.37, "range": "0.03 eV, 8% of their mean size"}, "rev-vdW-DF2_zero_point_change_to_the_top_eV": 0.08, "rev-vdW-DF2_prefactor_at_300_°C_per_s": "5.9e+12", "log10_rate_constant_per_s": {"rev-vdW-DF2": [7.9, 8.8, 9.4], "RPBE": [8.3, 9.0, 9.6], "BEEF-vdW": [8.3, 9.0, 9.6], "r²SCAN+rVV10": [8.0, 8.8, 9.4], "range": [0.4, 0.2, 0.2]}}, "top_in_rev-vdW-DF2": {"depth_Å": 2.09, "height_over_the_clean_face's_outermost_atoms_Å": -2.71, "nearest_neighbours_Å": {"Rh": [1.68, 1.68, 1.68]}, "nearest_other_guest_Å": 3.53, "bader_charge_e": -0.1, "largest_move_of_a_film_atom_Å": 0.15, "strain_energy_of_the_film_without_its_guests_on_the_structures_mesh_eV": 0.57, "wavenumbers_cm-1": "1566 1579", "it_and_its_neighbours_Å": "H 0.00 0.00 -2.71; Rh -1.53 -0.62 -3.00; Rh 0.30 1.63 -3.00; Rh 1.24 -1.01 -2.18; H 0.57 1.25 0.53; H 1.56 -1.28 1.08; H -0.04 -3.45 1.02; H -2.83 -2.91 0.55; H -3.54 2.89 1.08; H 3.16 -2.58 -0.22; H -1.93 1.58 -0.21; H 2.29 3.35 0.55; H 3.38 0.73 1.02; H -1.11 -0.81 0.53"}, "minima_on_its_two_sides_in_rev-vdW-DF2": {"outer": {"is": "shallow", "depth_Å": 1.51, "eV_against_the_top_on_the_structures_mesh": -0.25}, "inner": {"is": "deep", "depth_Å": 3.12, "eV_against_the_top_on_the_structures_mesh": -0.37}}}}, "run_times": ["rev-vdW-DF2 single points on a crystal at several volumes in VASP (1 atoms): 361 s on 16 vCPUs (AMD EPYC).", "RPBE single points on a crystal at several volumes in VASP (1 atoms): 28 s on 16 vCPUs (Intel Xeon).", "BEEF-vdW single points on a crystal at several volumes in VASP (1 atoms): 242 s on 16 vCPUs (Intel Xeon).", "r²SCAN+rVV10 single points on a crystal at several volumes in VASP (1 atoms): 82 s on 16 vCPUs (AMD EPYC).", "a search with the learned potential PET-MAD, 9 runs (56 to 67 atoms): 13 to 3,410 s each on 16 vCPUs (AMD EPYC, Intel Xeon).", "rev-vdW-DF2 relaxation of a slab in VASP, with the learned potential PET-MAD choosing the steps, 16 runs (56 to 67 atoms): 1,154 to 4,968 s each on 16 vCPUs (AMD EPYC, Intel Xeon).", "rev-vdW-DF2 single point on a slab in VASP, with Bader's charges by critic2, 11 runs (56 to 67 atoms): 820 to 1,548 s each on 16 vCPUs (AMD EPYC, Intel Xeon).", "RPBE, BEEF-vdW and r²SCAN+rVV10 single points on a slab in VASP, 6 runs (56 to 67 atoms): 3,254 to 12,377 s each on 16 vCPUs (AMD EPYC, Intel Xeon).", "rev-vdW-DF2 test for spin in VASP (56 atoms): 4,342 s on 16 vCPUs (AMD EPYC).", "rev-vdW-DF2 test for spin, force constants of a guest, and single point without it in VASP, 6 runs (67 atoms): 4,618 to 6,528 s each on 16 vCPUs (AMD EPYC, Intel Xeon).", "rev-vdW-DF2 search for a saddle in VASP, with the learned potential PET-MAD choosing the steps, 9 runs (67 atoms): 2,364 to 3,711 s each on 16 vCPUs (AMD EPYC).", "rev-vdW-DF2 relaxations from a saddle's two sides in VASP, with the learned potential PET-MAD choosing the steps, 2 runs (67 atoms): 3,844 to 4,976 s each on 16 vCPUs (AMD EPYC, Intel Xeon).", "rev-vdW-DF2 relaxation of a molecule, and its single points in four functionals, in VASP (2 atoms): 132 s on 16 vCPUs (AMD EPYC)."]}